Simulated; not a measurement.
{"formula": "La2RuCu3", "space_group": "Cm", "property": "plasma frequency and Fermi velocity", "method": {"name": "r²SCAN", "program": "The DFT code and BoltzTraP2 26.3.1", "known_error": "In our tests on 28 metals, its plasma frequencies missed the measured ones by 13% in the median and were mostly too high, most of all in the magnets Fe and FeSn, at 1.7 and 2.6 times the measured."}, "notes": ["BoltzTraP2 interpolated the bands from 1217 irreducible k-points. The sums over the Fermi surface are at 300 K, without spin–orbit coupling. The plasma frequency is Drude's, unscreened. All electrons are taken to have one mean free path λ, which isn't calculated. Correlations that make electrons heavier are left out."], "caution": "The crystal's structure or ground state is in some doubt; see the notes after the results.", "values": {"plasma_frequency_eV": 2.47, "rms_fermi_velocity_1e5_m_per_s": 3.33, "resistivity_times_mean_free_path_1e-16_ohm_m2": 28.0, "lowest_plasma_frequency_eV": 2.0, "highest_plasma_frequency_eV": 2.98, "resistivity_times_mean_free_path_along_best_axis_1e-16_ohm_m2": 19.6, "resistivity_times_mean_free_path_along_worst_axis_1e-16_ohm_m2": 40.0}, "structure": {"cell": {"a": 10.203, "b": 4.225, "c": 7.337, "beta": 131.12}, "sites": [["La", "2a", 0, 0, 0], ["La", "2a", 0.0875, 0, 0.5902], ["Ru", "2a", 0.4201, 0, 0.6292], ["Cu", "2a", 0.3866, 0, 0.2041], ["Cu", "2a", 0.7186, 0, 0.4088], ["Cu", "2a", 0.7229, 0, 0.0377]], "relaxed_in": "r²SCAN", "starting_structure": "a calculated one from the Alexandria database"}, "ground_state": {"method": "r²SCAN", "program": "dft", "energy_above_hull_meV_per_atom": 63, "magnetic_order": "none"}, "notes_on_the_results": {"notes": ["The plasma frequency is 2.98 eV along b, 2.34 at 10° from the normal to the ab plane and 2.00 at 10° from a, with a root mean square of 2.47. On their own k-mesh, these sums have 0.42 states per eV and atom at the Fermi level.", "The resistivity times λ is 19.6 × 10⁻¹⁶ Ω m² along b, 32.0 at 20° from the normal to the ab plane and 40.0 along [10−1], with a harmonic mean of 28.0.", "The remaining notes are on the crystal's structure and ground state.", "Started from a learned potential's guess instead, DFT relaxes the crystal into another form, with space group Cm and 20.33 Å³ per atom, which is 11 meV per atom lower, and which the energy above the hull doesn't count."]}, "run_times": {"this_property": ["r²SCAN single point with band energies (6 atoms, 384 k-points, bands at 186 k-points): 28 s on 4 vCPUs (AMD EPYC).", "r²SCAN single point with band energies, 4 runs (6 atoms, 384 k-points): from 18 s (bands at 514 k-points) to 31 s (bands at 1,217 k-points) on 16 vCPUs (AMD EPYC), summing to 88 s.", "BoltzTraP2, band interpolation and Boltzmann transport, 3 runs (6 atoms, 4 bands): from 4 s (186 irreducible k-points) to 7 s (1,217 irreducible k-points) on 4 vCPUs (AMD EPYC), summing to 15 s.", "Together these used 26 vCPU-minutes."]}}